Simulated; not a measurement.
{"formula": "ZrPd3Ge2", "space_group": "Pmc2_1", "property": "orbital make-up of the electronic states", "method": {"name": "r²SCAN, with Löwdin's projections of the states", "program": "our DFT code", "known_error": "In our tests on 61 crystals, our DFT code and VASP agreed within 0.05 eV on a centre and 1 point on a share nine times in ten, but another choice of orbitals often changes a share by 10 to 60% of itself, and typically moves a centre by 0.1 eV, or by 0.3 for an early metal's d and 0.7 for a metal's p."}, "notes": ["Our DFT code projects the states on free atoms' orbitals, made orthogonal by Löwdin's method, and our own script averages over energy, so counts and shares are approximate.", "A shell's centre is the mean energy of the middle 80% of its filled states, over all its element's atoms, and its marks are the means around their 10% and 90% points. Its count includes its share of the bonds, so a formally empty shell has one too.", "Energies are from the Fermi level, and states are counted down to −12 eV, or −17 for Zr 4d, Ge 4s and Ge 4p. A shell may have gaps between its marks, so its centre is a mean and needn't be a level. Weight in a distant band can pull a mark far out, and the centre too.", "Densities of states are of both spins, and are converged to about 5%, except beside narrow peaks and in dips. Those at the Fermi level are averaged over about 0.1 eV, so beside a steep edge they take in its tail.", "The rest of the states lies in shells that aren't named, such as most elements' outer s, or in no orbital, as between the atoms. Most metals' empty p shells aren't projected on, so their neighbours' counts and shares take in part of that weight."], "structure": {"cell": {"a": 3.745, "b": 7.794, "c": 6.77}, "sites": [["Zr", "2a", 0, 0.0803, 0], ["Pd", "2a", 0, 0.3247, 0.4074], ["Pd", "2b", 0.5, 0.1713, 0.6875], ["Pd", "2b", 0.5, 0.3851, 0.0346], ["Ge", "2a", 0, 0.3939, 0.7623], ["Ge", "2b", 0.5, 0.1408, 0.3018]], "relaxed_in": "r²SCAN", "starting_structure": "a calculated one from the Alexandria database"}, "values": {"filled_shells": {"Zr 4d": {"electrons_per_atom": 3.0, "centre_eV": -2.66, "lower_mark_eV": -6.7, "upper_mark_eV": -0.4}, "Pd 4d": {"electrons_per_atom": 9.2, "centre_eV": -3.61, "lower_mark_eV": -5.3, "upper_mark_eV": -1.9}, "Ge 4s": {"electrons_per_atom": 1.4, "centre_eV": -9.4, "lower_mark_eV": -10.5, "upper_mark_eV": -3.3}, "Ge 4p": {"electrons_per_atom": 2.9, "centre_eV": -3.76, "lower_mark_eV": -5.9, "upper_mark_eV": -0.7}}, "states_at_the_fermi_level_per_eV_per_atom": 0.56, "mean_states_per_eV_per_atom_in_ranges_from_the_fermi_level": {"−1.5 to 0 eV": 0.49, "−0.3 to 0 eV": 0.51, "0 to 0.3 eV": 0.62, "0 to 1.5 eV": 0.45}, "shares_at_the_fermi_level_percent": {"Zr 4d": 36, "Pd 4d": 32, "Ge 4p": 25, "Ge 4s": 2, "the rest": 5}, "states_at_the_fermi_level_per_eV_per_atom_of_its_element": {"Zr 4d": 1.21, "Pd 4d": 0.36, "Ge 4s": 0.035, "Ge 4p": 0.41}}, "ground_state": {"method": "r²SCAN", "program": "our DFT code", "energy_above_hull_meV_per_atom": 97, "magnetic_order": "none"}, "notes_on_the_results": {"notes": ["Within 1.5 eV of the Fermi level the density of states, per eV and atom and averaged over about 0.1 eV, is highest (0.65) at +0.10 eV. Within 1.5 eV of the Fermi level it is lowest (0.19) at +0.65 eV."]}, "run_times": {"this_property": ["Our DFT code, r²SCAN single point with density of states (12 atoms, 300 k-points, 1,620-point k-mesh for the density of states): 70 s on 16 vCPUs (Intel Xeon)."]}}